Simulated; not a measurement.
{"formula": "AlCrSbO6", "space_group": "P4_2nm", "property": "surface energy and band edges", "of": {"face": "(1 1 1)", "terminations": ["O, with Sb at 0.21 Å, O at 0.43 Å and CrO2 at 0.72 Å beneath it as cut", "AlO2, with O at 0.30 Å and Cr at 0.49 Å beneath it as cut"]}, "method": {"name": "r²SCAN+U (U = 1 eV on Cr) on a slab", "program": "dft"}, "notes": ["The slab's two sides differ, so its energy and stress are their means, and any pair of numbers is in the order of the terminations.", "With a U, the d or f electrons at a face may have several states, and no other was sought.", "The slab is bare and stoichiometric. A learned potential (PET-OMat) chose its cut.", "The values leave out spin–orbit coupling.", "The remaining notes are on the crystal's structure and ground state.", "r²SCAN+U can choose the wrong magnetic order, or give one to a crystal that really has none."], "caution": "Some of these results are doubtful; see the notes after them.", "values": {"mean_surface_energy_J_per_m2": null, "ionisation_energy_eV": null, "electron_affinity_eV": null}, "structure": {"cell": {"a": 4.482, "c": 8.913}, "sites": [["Al", "2a", 0, 0, 0], ["Cr", "2a", 0, 0, 0.3313], ["Sb", "2a", 0, 0, 0.6642], ["O", "4c", 0.1893, 0.1893, 0.1632], ["O", "4c", 0.1998, 0.1998, 0.8365], ["O", "4c", 0.2001, 0.2001, 0.494]], "relaxed_in": "r²SCAN+U (U = 1 eV on Cr)", "starting_structure": "a calculated one from the Alexandria database", "slab": {"atoms": 108, "thickness_A": 17.9, "surface_cell": {"a": 6.34, "b": 9.98, "gamma": 108.5}}}, "ground_state": {"method": "r²SCAN+U", "program": "dft", "energy_above_hull_meV_per_atom": 21, "magnetic_order": "antiferromagnetic"}, "notes_on_the_results": {"notes": ["As cut, the slab has an electric field inside, from a polar cut or from charge that passes between its sides, and it wasn't relaxed. Another termination of this face needn't have one. Such a field tilts a slab's levels, and makes its energy depend on its thickness. So its figures are unreliable, and none is given as a value.", "The cut breaks 6.7 Al–O (1.89 to 1.93 Å), 6.7 Sb–O (1.97 to 1.99 Å) and 3.3 Cr–O (1.90 to 1.92 Å) bonds per nm², for the two new faces together.", "The remaining notes are on the crystal's structure and ground state.", "In our tests on oxides of tetravalent or pentavalent Cr, so narrow a gap in r²SCAN with a U was typically a quarter of HSE06's. So it may be several times too narrow, though the only one that we could set against measurement was too wide."], "on_the_method": {"known_error": "None applies, since it gives no value."}}, "run_times": {"this_property": ["The learned potential PET-OMat, first guess at the structure, which DFT may not use (36 atoms): 11 s on 4 vCPUs (Intel Xeon).", "The learned potential PET-OMat, screening and relaxations of candidate slabs, 7 runs: from 9 s (at most 96 atoms) to 7.8 min (at most 200 atoms, 8 faces) on 16 vCPUs, summing to 20 min.", "r²SCAN+U relaxation in a fixed cell, 6 runs (spin-polarised): from 2.0 min (36 atoms, 96 k-points, 6 steps) to 28 min (216 atoms, 8 k-points, cell with vacuum, 7 steps) on 16 vCPUs, summing to 70 min.", "r²SCAN+U single point, 14 runs (spin-polarised): from 41 s (36 atoms, 96 k-points) to 13 min (180 atoms, 12 k-points, cell with vacuum) on 16 vCPUs (AMD EPYC), summing to 64 min.", "r²SCAN+U single point, 2 runs (spin-polarised, cell with vacuum): 15 min (108 atoms, 81 k-points) and 19 min (180 atoms, 42 k-points) on 32 vCPUs (AMD EPYC).", "r²SCAN+U single point with band energies, 3 runs (spin-polarised): from 26 s (36 atoms, 75 k-points, bands at 1 k-point) to 22 min (216 atoms, 10 k-points, bands at 17 k-points, cell with vacuum) on 16 vCPUs (AMD EPYC), summing to 36 min.", "r²SCAN+U single point with band energies (36 atoms, 32 k-points, bands at 1 k-point, spin-polarised): 34 s on 4 vCPUs (AMD EPYC).", "HSE06 single point with band energies (36 atoms, 32 k-points, bands at 4 k-points, spin-polarised): 2.3 min on 16 vCPUs (AMD EPYC).", "HSE06 single point, with its SCF unconverged (144 atoms, 3 k-points, spin-polarised, cell with vacuum): 39 min on 32 vCPUs (Intel Xeon).", "HSE06 single point, 2 runs (spin-polarised, cell with vacuum): 1.9 h (108 atoms, 4 k-points) and 4.2 h (144 atoms, 3 k-points) on 32 vCPUs.", "Together these used 285 vCPU-hours.", "These runs were for 4 cuts of its faces together."]}}